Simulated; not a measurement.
{"formula": "BaSr2LaSe4", "space_group": "P2/m", "property": "electric field gradients and quadrupole couplings", "method": {"name": "r²SCAN+rVV10", "program": "dft", "known_error": "In our tests on 74 crystals, 83 quadrupole couplings of various elements lay typically 10% from the measured ones, and within 25% four times in five, though small ones can be far off."}, "notes": ["The gradients are for atoms at rest. Vzz is the tensor's principal value of largest size. A coupling is the size of eQVzz/h, for the isotope's tabulated quadrupole moment Q (Stone, IAEA, INDC(NDS)-0833, 2021). A site's number counts its element's sites in the structure's order."], "caution": "Some of these results are doubtful; see the notes after them.", "structure": {"cell": {"a": 7.673, "b": 4.417, "c": 7.719, "beta": 109.25}, "sites": [["Ba", "1a", 0, 0, 0], ["Sr", "1e", 0.5, 0.5, 0], ["Sr", "1g", 0.5, 0, 0.5], ["La", "1f", 0, 0.5, 0.5], ["Se", "2m", 0.2502, 0, 0.7402], ["Se", "2n", 0.2561, 0.5, 0.2647]], "relaxed_in": "r²SCAN+rVV10", "starting_structure": "a calculated one from the Alexandria database"}, "values": {"sites": {"Ba": {"Vzz_1e21_V_per_m2": -2.07, "asymmetry": 0.09, "isotope": "137Ba", "quadrupole_coupling_size_MHz": 11.8, "highest_NQR_line_MHz": 5.91}, "Sr1": {"Vzz_1e21_V_per_m2": -0.81, "asymmetry": 0.5, "isotope": "87Sr", "quadrupole_coupling_size_MHz": 5.96, "highest_NQR_line_MHz": 0.974}, "Sr2": {"Vzz_1e21_V_per_m2": 0.7, "asymmetry": 0.85, "isotope": "87Sr", "quadrupole_coupling_size_MHz": 5.19, "highest_NQR_line_MHz": 0.812}, "La": {"Vzz_1e21_V_per_m2": -1.55, "asymmetry": 0.47, "Vzz_axis": "at 27° to its shortest bond (to Se)", "isotope": "139La", "quadrupole_coupling_size_MHz": 7.71, "highest_NQR_line_MHz": 1.61}, "Se1": {"Vzz_1e21_V_per_m2": -3.9, "asymmetry": 0.05}, "Se2": {"Vzz_1e21_V_per_m2": 4.0, "asymmetry": 0.04}}}, "ground_state": {"method": "r²SCAN+rVV10", "program": "dft", "energy_above_hull_meV_per_atom": 51, "magnetic_order": "none"}, "notes_on_the_results": {"notes": ["At La, a coarser mesh of k-points changes the gradient by 9%.", "At Ba, Sr1, Sr2, Se1 and Se2, a coarser mesh of k-points may change the gradient by up to a quarter, or by 0.04 × 10²¹ V/m² where it is small.", "Where the asymmetry is near 1, Vzz's sign and axis say little."]}, "run_times": {"this_property": ["r²SCAN+rVV10 single point with electric field gradients, 2 runs (8 atoms): 23 s (770 k-points) and 45 s (1,620 k-points) on 16 vCPUs (AMD EPYC)."]}}